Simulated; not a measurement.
{"formula": "SrH2", "space_group": "P6_3/mmc", "property": "Seebeck coefficient against doping and temperature", "of": {"carriers": "electrons"}, "method": {"name": "Boltzmann equation at a constant relaxation time, on r²SCAN's bands with spin–orbit coupling", "program": "The DFT code and BoltzTraP2 26.3.1", "known_error": "In our only tests with gaps over 1 eV in r²SCAN, on three oxides and TiCoSb, whose gaps reach 2.2 eV, it fell short of all 14 measured coefficients, typically by a third."}, "notes": ["Each mass is that of one parabolic band with as many electrons and the same conductivity or Seebeck coefficient.", "The values without an axis are for grains of all orientations side by side.", "While one sign of carrier conducts, the coefficient depends on how the relaxation time changes with energy, and not on its length. The second set of values has scattering in proportion to the density of states, which in doped crystals missed measurements by more, nearly always falling short, and sometimes had the wrong sign.", "The highest power factor is sought among the dopings of 10¹⁷ to 10²¹ per cm³ that give the coefficient the carriers' own sign, and leave the Fermi level within 0.5 eV of the gap.", "Doping only moves the Fermi level in the static crystal's bands, which is crude at 10²¹ per cm³. Phonon drag and polarons are left out, and whether the crystal can be so doped or so heated isn't calculated.", "The remaining notes are on the crystal's structure and ground state.", "A real form can lie above another if it is made at high pressure or temperature. DFT can also misrank two forms, as r²SCAN puts rutile above anatase, and hcp Co above bcc.", "The gap in r²SCAN is typically 20 to 30% too narrow, by our tests."], "structure": {"cell": {"a": 4.107, "c": 5.698}, "sites": [["Sr", "2c", "1/3", "2/3", 0.25], ["H", "2a", 0, 0, 0], ["H", "2d", "1/3", "2/3", 0.75]], "relaxed_in": "r²SCAN", "starting_structure": "a calculated one from the Materials Project"}, "values": {"net_doping_per_cm3": [1e+18, 1e+19, 1e+20, 1e+21], "seebeck_coefficient_microvolt_per_K": {"300 K": [-508, -312, -135, -35], "600 K": [-600, -402, -212, -69], "900 K": [-654, -456, -262, -99]}, "seebeck_coefficient_with_scattering_by_density_of_states_microvolt_per_K": {"300 K": [-457, -264, -99, -19], "600 K": [-550, -353, -167, -39], "900 K": [-602, -404, -213, -60]}, "seebeck_coefficient_by_axis_microvolt_per_K": {"a": {"300 K": [-507, -312, -134, -34], "600 K": [-599, -401, -211, -67], "900 K": [-652, -454, -260, -97]}, "c": {"300 K": [-508, -312, -135, -36], "600 K": [-601, -403, -213, -71], "900 K": [-656, -458, -264, -102]}}, "conductivity_over_relaxation_time_1e18_per_ohm_m_s": {"300 K": [0.062, 0.62, 6.1, 56], "600 K": [0.06, 0.6, 6.0, 55], "900 K": [0.059, 0.58, 5.8, 54]}, "conductivity_over_relaxation_time_by_axis_1e18_per_ohm_m_s": {"a": {"300 K": [0.057, 0.57, 5.6, 50], "600 K": [0.055, 0.55, 5.4, 49], "900 K": [0.053, 0.53, 5.2, 48]}, "c": {"300 K": [0.073, 0.73, 7.2, 67], "600 K": [0.072, 0.72, 7.1, 67], "900 K": [0.07, 0.7, 7.0, 66]}}, "undoped_seebeck_coefficient_microvolt_per_K": {"900 K": 79}, "undoped_seebeck_coefficient_with_scattering_by_density_of_states_microvolt_per_K": {"900 K": 618}, "undoped_seebeck_coefficient_by_axis_microvolt_per_K": {"a": {"900 K": 341}, "c": {"900 K": -919}}, "undoped_conductivity_over_relaxation_time_1e18_per_ohm_m_s": {"900 K": 0.00011}, "undoped_conductivity_over_relaxation_time_by_axis_1e18_per_ohm_m_s": {"a": {"900 K": 0.00013}, "c": {"900 K": 6.7e-05}}, "undoped_carriers_of_each_sign_per_cm3": {"900 K": 820000000000000.0}, "fermi_level_above_the_conduction_band_bottom_eV": {"300 K": [-0.08, -0.02, 0.06, 0.31], "600 K": [-0.23, -0.11, 0.03, 0.3], "900 K": [-0.39, -0.21, -0.02, 0.28]}, "conductivity_mass_in_electron_masses": {"300 K": [0.45, 0.45, 0.46, 0.51], "600 K": [0.47, 0.47, 0.47, 0.51], "900 K": [0.48, 0.48, 0.49, 0.53]}, "seebeck_mass_in_electron_masses": {"300 K": [1.1, 1.1, 1.1, 1.2], "600 K": [1.1, 1.1, 1.1, 1.2], "900 K": [1.2, 1.2, 1.2, 1.2]}, "highest_power_factor_over_relaxation_time_1e10_W_per_m_K2_s": {"300 K": 11, "600 K": 31, "900 K": 55}, "doping_at_that_power_factor_per_cm3": {"300 K": 1e+20, "600 K": 3e+20, "900 K": 5e+20}, "seebeck_coefficient_at_that_power_factor_microvolt_per_K": {"300 K": -127, "600 K": -134, "900 K": -136}, "gap_of_these_bands_eV": 1.81}, "ground_state": {"method": "r²SCAN", "program": "dft", "energy_above_hull_meV_per_atom": 45, "magnetic_order": "none"}, "notes_on_the_results": {"notes": ["The bands have a gap of 1.81 eV, against a gap of 1.82 eV without spin–orbit coupling.", "Within 0.3 eV of their bottom, the conduction bands have minima at H (2 valleys, shared by 2 bands). Valleys with a barrier of under 15 meV between them count as one. Where two bands cross, the interpolation can make the crossing look like a valley.", "The sums count the calculated bands' states within 1.2 eV of the band edges, with BoltzTraP2's limit on the Fermi function's argument (fd._FD_XMAX) set to 60. For the second set, our script finds the mean squared velocity at each energy in bins of 0.005 meV, on up to eight randomly shifted k-meshes.", "BoltzTraP2 interpolated the bands from 94 k-points that symmetry leaves distinct, and misses further points near the edges by about 1 meV. As a check, the sums were repeated with those further points in the interpolation, with other random shifts. That changes the given tables of Seebeck coefficients and conductivities by 1% or less, with a coefficient's size taken as at least 86 μV/K and at most 500.", "The undoped values hang on the gap, and the coefficient above all on the assumption that electrons and holes have the same relaxation time. At 900 K they hold only for a perfect crystal, since a real one's defects can outnumber so few carriers. At 300 and 600 K so few carriers cross the gap that they aren't given.", "The remaining notes are on the crystal's structure and ground state.", "The crystal lies 45 meV per atom above another structure of this formula, a measured one (COD 4030810) in space group Pnma."]}, "run_times": {"this_property": ["r²SCAN+SOC single point with band energies, 2 runs (6 atoms, 144 k-points): 7 s (bands at 15 k-points) and 13 s (bands at 48 k-points) on 4 vCPUs (Intel Xeon).", "r²SCAN+SOC single point with band energies (6 atoms, 144 k-points, bands at 71 k-points): 5 s on 16 vCPUs (Intel Xeon).", "BoltzTraP2, band interpolation and Boltzmann transport, 2 runs (6 atoms, 4 bands): 13 s (134 irreducible k-points) and 14 s (94 irreducible k-points) on 4 vCPUs (AMD EPYC).", "BoltzTraP2, band interpolation and search for valleys (6 atoms, 4 bands, 94 irreducible k-points): 4 s on 4 vCPUs (AMD EPYC).", "Together these used 4.7 vCPU-minutes."]}}